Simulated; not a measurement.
{"formula": "Hf3Ru2Au", "space_group": "P4/mmm", "property": "Mössbauer parameters", "of": {"nucleus": "197Au"}, "method": {"name": "r²SCAN", "program": "dft", "known_error": "Those of linear gold(I) were 11 to 38% too small, and those of square-planar gold(III) up to 1.9 mm/s off, most of all where the measured one is near zero."}, "notes": ["Spin–orbit coupling is left out, which can move the gradients at and beside Hf and Au. In our tests it moved some heavy elements' by next to nothing, and Bi's in Bi₂Se₃ by over half.", "The line was fitted to shifts from −1.47 to +2.45 mm/s, so one outside that range may be further off."], "values": {"sites": {"Au": {"isomer_shift_mm_per_s": null, "quadrupole_splitting_mm_per_s": 0.15, "Vzz_1e21_V_per_m2": 1.44, "asymmetry": 0, "Vzz_axis": "along c"}}}, "structure": {"cell": {"a": 3.213, "c": 10.317}, "sites": [["Hf", "1a", 0, 0, 0], ["Hf", "2g", 0, 0, 0.3164], ["Ru", "2h", 0.5, 0.5, 0.1595], ["Au", "1d", 0.5, 0.5, 0.5]], "relaxed_in": "r²SCAN", "starting_structure": "a calculated one from the Alexandria database"}, "ground_state": {"method": "r²SCAN", "program": "dft", "energy_above_hull_meV_per_atom": 65, "magnetic_order": "none"}, "notes_on_the_results": {"notes": ["The parameters are for atoms at rest. Velocities are for the γ ray of 77.3 keV. The splitting has the sign of eQVzz, for the ground level's tabulated quadrupole moment Q of +547 mb (Stone, IAEA, INDC(NDS)-0833, 2021).", "At Au the isomer shift comes out as +5.15 mm/s.", "At Au, a coarser mesh of k-points changes the quadrupole splitting by 0.01 mm/s.", "By Löwdin's projections in the DFT code, Au's d orbitals hold 9.53 electrons, and dxy + dx²−y² − (dxz + dyz)/2 − dz² is +0.01, with z along the axis of Vzz. These counts move charge from anions to cations, so they compare only between sites with like neighbours, and to about 0.03 electron. A positive imbalance makes Vzz more positive, but uneven p orbitals, which aren't counted, often outweigh it.", "The isomer shift is against a source in Pt, from the density at the nucleus by a straight line that is fitted to the measured shifts of 12 sites. It misses those by nearly a fifth of their range, so the shift isn't given as a value."]}, "run_times": {"this_property": ["r²SCAN single point with electric field gradients (6 atoms, 3,888 k-points): 96 s on 4 vCPUs (Intel Xeon).", "r²SCAN single point with electric field gradients on a coarser k-mesh as a check (6 atoms, 1,800 k-points): 27 s on 4 vCPUs (Intel Xeon).", "r²SCAN single point (6 atoms, 864 k-points): 31 s on 4 vCPUs (AMD EPYC).", "Together these used 10 vCPU-minutes."]}}